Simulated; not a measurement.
{"formula": "Bi3InS6", "space_group": "R3m", "property": "electronic permittivity and Born charges", "method": {"name": "HSE06 perturbation theory, with the ions held, on the structure from r²SCAN+rVV10", "program": "dft", "known_error": "In our tests of HSE06 on 19 crystals without moments, the electronic permittivity was typically 2% from the measured one, and at worst 35% too low."}, "notes": ["Those differ slightly, which adds to the error of any difference between the runs, and can by itself fail a check.", "The indices and the reflectance, at normal incidence, hold well below the gap and above the vibrations, and the polarisability is by Clausius and Mossotti's relation. A single permittivity is a mean over directions, and the single index and the reflectance follow from the mean electronic permittivity. The principal indices are listed lowest first, and the birefringence is their spread.", "Tensors have x along a and y in the plane of a and b, and a Born tensor is that of the atom at its site's listed position, with a row for each direction of the field. An element's sites are numbered in the structure's order.", "The structure's stability wasn't tested in HSE06.", "The remaining notes are on the crystal's structure and ground state.", "The ground state's two gaps alone don't show whether spin–orbit coupling has inverted the bands.", "Without spin–orbit coupling, the gap in r²SCAN+rVV10 of a compound of Pb, Bi or Po can be far wider than the real one, as it is in PbTe and Bi₂Te₃.", "With spin–orbit coupling a gap in r²SCAN+rVV10 is usually too narrow, unless the bands are inverted, so it needn't be nearer the real one than the gap without."], "caution": "Some of these results are doubtful; see the notes after them.", "values": {"electronic_permittivity": 9.99, "refractive_index": 3.16, "principal_refractive_indices": [2.66, 3.383, 3.383], "birefringence": 0.723, "reflectance_below_the_gap": 0.27, "electronic_polarisability_Å3_per_formula_unit": 45.1, "electronic_permittivity_tensor": [[11.4, 0, 0], [0, 11.4, 0], [0, 0, 7.07]], "born_charges_e": [{"site": "Bi1", "mean": 4.56, "tensor": [[5.82, 0, 0], [0, 5.82, 0], [0, 0, 2.03]]}, {"site": "Bi2", "mean": 4.83, "tensor": [[6.12, 0, 0], [0, 6.12, 0], [0, 0, 2.24]]}, {"site": "Bi3", "mean": 4.78, "tensor": [[6.05, 0, 0], [0, 6.05, 0], [0, 0, 2.24]]}, {"site": "In", "mean": 3.9, "tensor": [[4.45, 0, 0], [0, 4.45, 0], [0, 0, 2.8]]}, {"site": "S1", "mean": -2.87, "tensor": [[-3.86, 0, 0], [0, -3.86, 0], [0, 0, -0.9]]}, {"site": "S2", "mean": -3.55, "tensor": [[-4.1, 0, 0], [0, -4.1, 0], [0, 0, -2.47]]}, {"site": "S3", "mean": -2.98, "tensor": [[-3.95, 0, 0], [0, -3.95, 0], [0, 0, -1.05]]}, {"site": "S4", "mean": -2.75, "tensor": [[-3.69, 0, 0], [0, -3.69, 0], [0, 0, -0.88]]}, {"site": "S5", "mean": -3.72, "tensor": [[-4.3, 0, 0], [0, -4.3, 0], [0, 0, -2.55]]}, {"site": "S6", "mean": -2.18, "tensor": [[-2.55, 0, 0], [0, -2.55, 0], [0, 0, -1.45]]}]}, "structure": {"cell": {"a": 3.96, "c": 55.661}, "sites": [["Bi", "3a", 0, 0, 0], ["Bi", "3a", 0, 0, 0.1031], ["Bi", "3a", 0, 0, 0.5041], ["In", "3a", 0, 0, 0.6022], ["S", "3a", 0, 0, 0.197], ["S", "3a", 0, 0, 0.2993], ["S", "3a", 0, 0, 0.41], ["S", "3a", 0, 0, 0.6927], ["S", "3a", 0, 0, 0.8034], ["S", "3a", 0, 0, 0.915]], "relaxed_in": "r²SCAN+rVV10", "starting_structure": "a calculated one, made by putting other elements into a structure from the Materials Project or the Crystallography Open Database and relaxing it with the learned potential PET-OMat"}, "ground_state": {"method": "r²SCAN+rVV10", "program": "dft", "energy_above_hull_meV_per_atom": 42, "magnetic_order": "none"}, "notes_on_the_results": {"notes": ["The field's k-mesh was a little too coarse. So HSE06's response is corrected by two thirds of the change that r²SCAN shows from that mesh to a converged one, since HSE06's electronic permittivity changed by about that share in our tests. Uncorrected, the mean electronic permittivity is 9.90.", "Where the gap without exact exchange is narrow or closed, as it is here, HSE06's electronic permittivity can be far off. In our test on PbS, as HSE06 relaxed it, it was 24% too low.", "Spin–orbit coupling more than halves the gap in r²SCAN+rVV10, so these values, which leave it out, may be far off.", "The remaining notes are on the crystal's structure and ground state.", "The crystal's relaxation moved far from the starting structure."]}, "run_times": {"this_property": ["HSE06 single point (10 atoms, 49 k-points): 21 s on 16 vCPUs (AMD EPYC).", "HSE06 DFPT permittivity and Born charges with their ground state, 2 runs (10 atoms): 12 min (49 k-points) and 7.3 h (169 k-points) on 32 vCPUs (AMD EPYC).", "r²SCAN DFPT permittivity and Born charges with their ground state, 2 runs (10 atoms): 62 s (49 k-points) and 2.9 min (169 k-points) on 16 vCPUs (AMD EPYC).", "r²SCAN DFPT permittivity and Born charges with their ground state (10 atoms, 121 k-points, further k-points of its own for the field's response): 49 s on 16 vCPUs (AMD EPYC).", "Together these used 242 vCPU-hours."]}}